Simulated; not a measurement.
{"formula": "Sn", "space_group": "Fd-3m", "property": "relaxed structure and ground state", "method": {"name": "PBE", "program": "dft", "in_general": "The crystal is relaxed with density functional theory in a plane-wave PAW code, using PBE, a GGA functional, with spin. DFT starts from a learned potential's guess (PET-MAD or PET-OMat) where that lies near the starting structure, and from the starting structure too where the guess goes far. A few collinear magnetic orders are tried wherever a moment survives, and the relaxation keeps the starting symmetry unless such an order lowers it. All this is at 0 K, for perfectly ordered crystals, without zero-point energy, spin–orbit coupling, a Hubbard U or long-range dispersion forces."}, "notes": ["Formation energy: 0.000 eV per atom, from grey Sn (space group Fd-3m)."], "values": {"volume_Å3_per_atom": 36.84, "density_g_per_cm3": 5.35, "formation_energy_eV_per_atom": 0.0, "band_gap_eV": 0.0, "magnetic_order": "none"}, "structure": {"origin_choice": 2, "cell": {"a": 6.655}, "sites": [["Sn", "8a", 0.125, 0.125, 0.125]], "relaxed_in": "PBE", "starting_structure": "a measured one from the Crystallography Open Database", "before_relaxation": {"space_group": "Fd-3m", "origin_choice": 2, "cell": {"a": 6.491}, "sites": [["Sn", "8a", 0.125, 0.125, 0.125]]}}, "measured": ["Measured at an unlisted temperature: a = 6.491 Å (Wyckoff, Crystal Structures, volume 1, 1963; COD 9008568). The relaxed volume is 7.8% larger."], "notes_on_the_results": {"notes": ["Relaxed Sn: space group Fd-3m, 2 atoms in the primitive cell, 36.84 Å³ per atom, 5.35 g/cm³", "Neighbours: Sn has 4 Sn at 2.88 Å [tetrahedron].", "Magnetism: no moments survive from a start with parallel spins.", "Band gap (PBE): none, as the valence and conduction bands overlap, by at least 0.22 eV. The density of states at the Fermi level, averaged over about 0.1 eV, is 0.08 per eV per atom."]}, "run_times": {"this_calculation": ["PBE single point (2 atoms, 5×5×5 k-mesh, spin-polarised): 3 s on 4 vCPUs (Intel Xeon).", "PBE relaxation, 2 runs (2 atoms): 19 s (11×11×11 k-mesh, 5 steps) and 27 s (14×14×14 k-mesh, 4 steps) on 4 vCPUs (Intel Xeon).", "PBE single point with band energies, 3 runs (2 atoms, 9×9×9 k-mesh): from 1 s (bands at 5 k-points) to 9 s (bands at 332 k-points) on 4 vCPUs, summing to 16 s.", "Together these used 4.3 vCPU-minutes."]}}